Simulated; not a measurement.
{"material": "amorphous SiO₂/largely crystalline HfO₂ with an oxide layer of 50% Rb and 50% Sr, at 10.9×10¹⁴ cations/cm²", "family": "thinner and thicker dipole layers between amorphous silica and largely crystalline hafnia", "design": {"dopant": "Rb", "codopant": "Sr", "share": 50, "cations": 12}, "added_cations_1e14_per_cm2": {"Rb": 5.44, "Sr": 5.44}, "method": "Learned potentials made this structure. NEP89 quenched the two films, and PET-MAD relaxed them, and then, with every mass set to 25 u, melted the middle of the stack at 5000 K, held it at 3200 K for 4.5 ps, cooled it to 1400 K in 9 ps and then to 100 K, and relaxed it. r²SCAN at 500 eV (PAW, Γ point, dipole correction) then relaxed it for up to 12 steps, towards 0.12 eV/Å. Atoms tagged 0 stayed where the potentials put them, and those tagged 2 moved as one body. The undoped stacks' and crystalline oxides' values were calculated beforehand in the DFT code, with the same PAW files. A threshold shift is the vacuum step of a blank, which is the same stack with a layer of HfO₂, less this stack's. The blank's layer has as many cations as this one. What HSE06 adds to the blank is taken from a blank with eight. No cell was tested for whether bonds still join the silica to the hafnia.", "check_against_measurements": "At this dose the method failed its check. With La, Al and Y, mean shifts from the blank were 0.37 V off, where predicting no shift gives 0.29, though the three came out in the measured order. From the stack with no layer, which wasn't the check's zero, they were 0.20 V off. The measured values were interpolated or scaled from other doses, and the other elements and quantities are unchecked at this one. No measured shift was compared for Rb. Measured with Sr alone, in other stacks: the most negative of five caps of unknown dose (Kirsch et al., Applied Physics Letters, 2008), whose shifts were 0.25 to 0.6 V in size (Sivasubramani et al., VLSI Symposium 2007).", "limits": "There is no silicon channel, gate metal or fixed charge, and the layer was put at the interface by hand. The potentials have no explicit long-range electrostatics. PET-MAD's energies favour large dipoles more than r²SCAN's do, so it probably exaggerates differences between layers. The slab's free faces can set its gap. The melt's height is fixed by an assumed volume for each oxide, which the added thickness mostly repeats.", "note": "This is one small glass. Its step scatters from glass to glass by 0.6 to 1.2 V, depending on the layer, so only the mean of many is a prediction. A state's shares are as the DFT code divides it among the atoms, and another division would give other shares.", "zero_of_the_shifts": "The blank only adds HfO₂ to HfO₂, which should shift nothing, yet its vacuum step lies 0.41 ± 0.05 V from that of the stack with no layer, for an unknown cause. So the zero of these shifts is unsure by about that much, and those from the blank were mostly more negative than the measured ones.", "threshold_shift_of_all_cells_V": {"mean": -2.36, "standard_error": 0.113, "cells": 120, "mean_from_the_stack_with_no_layer": -1.944}, "r2SCAN": {"vacuum_step_hafnia_less_silica_eV": 2.858, "slab_gap_eV": 1.571, "highest_filled_state_shares": {"O": 0.95, "Si": 0.0, "Hf": 0.05, "Sr": 0.0, "Rb": 0.0}, "lowest_empty_state_shares": {"O": 0.68, "Si": 0.27, "Hf": 0.0, "Sr": 0.01, "Rb": 0.04}, "threshold_shift_V": -4.409, "largest_force_left_eV_per_angstrom": 2.089, "dopants": {"Rb": {"effective_coordination_number": 4.54, "oxygen_bond_angstrom": 2.819, "share_of_its_oxygens_on_Si": 0.75, "share_of_its_oxygens_on_Hf": 0.29}, "Sr": {"effective_coordination_number": 4.26, "oxygen_bond_angstrom": 2.436, "share_of_its_oxygens_on_Si": 0.52, "share_of_its_oxygens_on_Hf": 0.48}}, "Si_O_Si_bridges": 43, "oxygens_on_one_Si": 10, "O_O_bonds": 0}, "structure_from_the_learned_potentials": {"cell_angstrom": [10.5, 10.5, 30.0], "elements": "O Si Si O O O Si O O O O Si O Si Si O Si Si O O O Si Si O O O O O O O O O Si O O O Si Si O O O Si O O O O Si O Si O Si O O O O Si O O Si Si O O Si Si O O Si O Si O O O Hf O O Hf O O Hf O O O Hf Hf Hf O O Hf O O Hf O O Hf O O O Hf O O O O O O Hf Hf O O O O O O O O O O O Hf Hf O O O O O O Hf Hf O O Hf O O Hf Hf Hf O O O O Hf O Hf Hf Hf Sr Rb O O O Sr O Rb Sr O O Rb Rb O Rb Sr Rb O Sr O Sr", "tags": "110111100111101011111011101101111001010000000011000001100111110010010000122122112221122122111222111111122111211212221221112122122211222221111221111111111111111111111", "positions_angstrom": [[1.344, 2.689, 9.742], [1.716, 8.221, 9.237], [0.545, 3.571, 8.643], [0.156, 3.523, 12.142], [0.107, 4.771, 9.647], [8.063, 4.482, 12.181], [4.301, 3.85, 12.959], [4.433, 6.752, 5.056], [5.133, 9.379, 5.552], [5.904, 8.957, 9.856], [4.796, 5.424, 9.255], [10.124, 6.182, 10.206], [6.996, 9.123, 12.394], [8.955, 9.348, 6.692], [2.564, 1.3, 16.077], [5.259, 4.156, 5.112], [0.893, 10.297, 11.192], [6.996, 8.405, 10.977], [0.69, 9.308, 12.384], [4.887, 0.875, 10.275], [6.847, 6.755, 11.204], [8.358, 6.497, 7.946], [0.205, 1.914, 16.209], [5.364, 4.725, 11.998], [2.881, 3.512, 11.923], [4.256, 7.725, 7.493], [0.453, 7.515, 9.919], [10.074, 6.085, 11.819], [6.817, 6.023, 7.87], [3.336, 0.3, 15.083], [8.438, 8.825, 10.196], [8.731, 6.413, 9.479], [5.866, 0.048, 9.363], [9.848, 2.943, 7.668], [9.446, 10.3, 7.906], [3.527, 1.934, 17.221], [4.066, 5.213, 5.49], [1.483, 2.821, 11.456], [5.896, 3.523, 7.522], [5.955, 1.586, 5.596], [10.474, 4.151, 5.379], [6.244, 3.152, 5.976], [1.408, 8.662, 7.729], [2.59, 8.597, 5.489], [10.284, 9.016, 5.767], [8.441, 7.936, 7.266], [6.783, 5.118, 11.346], [10.05, 0.341, 10.391], [6.064, 0.06, 6.21], [7.864, 3.404, 5.79], [1.165, 8.214, 6.196], [2.559, 4.74, 5.042], [1.379, 4.453, 7.545], [7.456, 0.588, 9.456], [5.008, 2.451, 13.29], [1.242, 4.994, 5.994], [0.971, 6.608, 6.025], [2.747, 6.937, 9.292], [9.619, 4.734, 12.721], [8.85, 10.231, 9.464], [1.572, 2.466, 15.349], [6.943, 4.298, 9.907], [9.262, 3.897, 6.454], [3.867, 6.323, 8.283], [1.619, 1.202, 11.74], [5.434, 0.229, 7.71], [4.122, 8.143, 5.895], [1.976, 9.578, 10.102], [6.134, 4.733, 8.583], [9.126, 5.378, 7.096], [7.634, 10.082, 6.053], [3.843, 5.244, 7.089], [3.77, 2.136, 19.515], [5.519, 7.583, 23.141], [5.517, 10.306, 22.948], [0.24, 2.271, 19.529], [9.018, 7.582, 23.14], [7.27, 5.096, 24.902], [0.295, 7.342, 19.551], [7.254, 6.2, 21.257], [9.021, 10.306, 22.948], [0.268, 2.656, 24.952], [9.018, 3.803, 24.529], [8.954, 4.83, 20.815], [7.235, 2.223, 19.789], [3.767, 5.097, 24.903], [9.016, 2.332, 23.14], [3.765, 7.419, 19.407], [3.767, 7.905, 24.955], [7.268, 2.655, 24.958], [9.086, 10.021, 20.786], [5.468, 8.635, 19.257], [8.925, 6.11, 19.249], [9.02, 9.052, 24.531], [0.269, 7.905, 24.954], [0.269, 10.347, 24.905], [0.268, 3.686, 20.972], [2.094, 4.722, 20.884], [5.552, 6.118, 19.207], [1.976, 0.939, 19.382], [9.203, 8.659, 19.18], [7.316, 8.952, 20.894], [3.583, 7.33, 17.391], [0.267, 5.097, 24.903], [2.019, 3.802, 24.529], [7.251, 7.487, 19.38], [3.844, 6.17, 21.285], [8.864, 3.361, 19.355], [7.268, 10.345, 24.905], [3.714, 8.921, 20.968], [2.126, 6.043, 19.433], [9.02, 5.056, 22.945], [5.578, 0.85, 19.258], [2.019, 10.305, 22.948], [5.519, 5.057, 22.946], [5.519, 2.332, 23.142], [7.273, 0.943, 21.328], [5.519, 3.803, 24.53], [7.268, 6.468, 23.429], [0.535, 6.733, 17.594], [3.837, 3.612, 20.996], [0.222, 6.174, 21.264], [2.019, 2.331, 23.14], [8.949, 0.861, 19.203], [3.768, 2.656, 24.955], [3.768, 1.216, 23.431], [5.518, 4.846, 20.777], [7.269, 7.904, 24.957], [2.017, 5.056, 22.946], [2.018, 9.052, 24.53], [0.185, 0.978, 21.249], [9.318, 1.452, 15.598], [0.267, 6.467, 23.428], [5.519, 9.053, 24.531], [0.267, 1.217, 23.43], [2.018, 7.583, 23.138], [3.768, 10.346, 24.906], [2.09, 3.41, 19.24], [3.819, 0.956, 21.235], [1.988, 10.008, 20.788], [0.291, 8.905, 21.096], [7.267, 1.217, 23.431], [3.768, 6.468, 23.429], [5.494, 9.994, 20.797], [9.104, 6.266, 16.549], [5.21, 9.75, 16.961], [3.873, 4.787, 14.157], [9.655, 5.178, 14.216], [9.858, 8.337, 15.511], [3.978, 0.508, 12.633], [1.144, 0.546, 16.676], [5.496, 6.222, 16.146], [1.972, 4.798, 17.299], [1.926, 8.644, 19.158], [5.585, 3.348, 19.146], [5.805, 2.753, 16.052], [7.68, 1.578, 12.406], [7.194, 3.665, 21.194], [2.487, 6.522, 12.448], [9.313, 8.232, 13.344], [3.475, 2.007, 8.169], [0.157, 2.909, 17.477], [1.663, 8.586, 16.624], [7.371, 7.787, 17.38], [8.89, 9.818, 17.076]]}, "structure_after_r2SCAN": {"cell_angstrom": [10.5, 10.5, 30.0], "elements": "O Si Si O O O Si O O O O Si O Si Si O Si Si O O O Si Si O O O O O O O O O Si O O O Si Si O O O Si O O O O Si O Si O Si O O O O Si O O Si Si O O Si Si O O Si O Si O O O Hf O O Hf O O Hf O O O Hf Hf Hf O O Hf O O Hf O O Hf O O O Hf O O O O O O Hf Hf O O O O O O O O O O O Hf Hf O O O O O O Hf Hf O O Hf O O Hf Hf Hf O O O O Hf O Hf Hf Hf Sr Rb O O O Sr O Rb Sr O O Rb Rb O Rb Sr Rb O Sr O Sr", "tags": "110111100111101011111011101101111001010000000011000001100111110010010000122122112221122122111222111111122111211212221221112122122211222221111221111111111111111111111", "positions_angstrom": [[1.292, 2.548, 9.603], [1.7, 8.168, 9.238], [0.545, 3.571, 8.643], [0.095, 3.346, 11.842], [0.16, 4.779, 9.635], [8.055, 4.477, 12.185], [4.145, 3.653, 12.738], [4.433, 6.752, 5.056], [5.133, 9.379, 5.552], [5.919, 8.848, 9.619], [4.798, 5.422, 9.243], [10.128, 6.154, 10.259], [6.585, 9.192, 12.194], [8.955, 9.348, 6.692], [2.163, 0.688, 15.452], [5.259, 4.156, 5.112], [0.966, 10.206, 11.173], [6.873, 8.339, 10.879], [0.807, 9.199, 12.348], [4.922, 0.792, 10.21], [6.802, 6.709, 11.166], [8.358, 6.497, 7.946], [-0.235, 1.064, 15.448], [5.375, 4.608, 12.018], [2.892, 3.43, 11.538], [4.256, 7.725, 7.493], [0.413, 7.505, 9.913], [10.063, 5.994, 11.859], [6.817, 6.023, 7.87], [3.153, -0.175, 14.528], [8.395, 8.788, 10.261], [8.746, 6.374, 9.474], [5.898, -0.02, 9.308], [9.848, 2.943, 7.668], [9.446, 10.3, 7.906], [2.954, 1.367, 16.68], [4.066, 5.213, 5.49], [1.486, 2.689, 11.297], [5.896, 3.523, 7.522], [5.955, 1.586, 5.596], [10.474, 4.151, 5.379], [6.244, 3.152, 5.976], [1.408, 8.662, 7.729], [2.59, 8.597, 5.489], [10.284, 9.016, 5.767], [8.441, 7.936, 7.266], [6.753, 5.062, 11.361], [10.08, 0.217, 10.398], [6.064, 0.06, 6.21], [7.864, 3.404, 5.79], [1.165, 8.214, 6.196], [2.559, 4.74, 5.042], [1.379, 4.453, 7.545], [7.474, 0.523, 9.423], [4.825, 2.234, 13.046], [1.242, 4.994, 5.994], [0.971, 6.608, 6.025], [2.703, 6.88, 9.237], [9.674, 4.537, 12.612], [8.862, 10.166, 9.482], [1.122, 1.811, 14.714], [6.925, 4.26, 9.898], [9.262, 3.897, 6.454], [3.867, 6.323, 8.283], [1.692, 1.106, 11.629], [5.434, 0.229, 7.71], [4.122, 8.143, 5.895], [2.034, 9.52, 10.06], [6.134, 4.733, 8.583], [9.126, 5.378, 7.096], [7.634, 10.082, 6.053], [3.843, 5.244, 7.089], [3.14, 1.295, 18.926], [4.912, 6.702, 22.572], [4.91, 9.426, 22.378], [-0.384, 1.393, 18.945], [8.411, 6.702, 22.57], [6.663, 4.216, 24.333], [-0.314, 6.468, 19.062], [6.656, 5.327, 20.677], [8.414, 9.425, 22.379], [-0.339, 1.775, 24.383], [8.411, 2.923, 23.96], [8.348, 3.951, 20.254], [6.628, 1.369, 19.248], [3.16, 4.216, 24.333], [8.409, 1.451, 22.57], [3.161, 6.557, 18.95], [3.16, 7.024, 24.385], [6.661, 1.774, 24.389], [8.49, 9.154, 20.262], [4.858, 7.783, 18.721], [8.341, 5.266, 18.692], [8.413, 8.172, 23.962], [-0.338, 7.024, 24.385], [-0.338, 9.467, 24.336], [-0.365, 2.79, 20.402], [1.451, 3.837, 20.32], [4.947, 5.282, 18.713], [1.38, 0.026, 18.728], [8.624, 7.813, 18.633], [6.718, 8.089, 20.344], [2.99, 6.511, 16.866], [-0.34, 4.217, 24.333], [1.412, 2.922, 23.96], [6.645, 6.628, 18.9], [3.231, 5.287, 20.716], [8.258, 2.507, 18.759], [6.661, 9.465, 24.336], [3.126, 8.058, 20.455], [1.514, 5.169, 18.88], [8.413, 4.176, 22.376], [4.985, 0.007, 18.63], [1.412, 9.425, 22.378], [4.912, 4.176, 22.377], [4.912, 1.451, 22.573], [6.649, 0.064, 20.747], [4.912, 2.923, 23.96], [6.661, 5.587, 22.86], [-0.031, 5.953, 17.078], [3.206, 2.742, 20.387], [-0.384, 5.266, 20.706], [1.412, 1.45, 22.571], [8.317, 0.004, 18.648], [3.162, 1.775, 24.386], [3.161, 0.336, 22.861], [4.906, 3.967, 20.24], [6.662, 7.024, 24.387], [1.41, 4.176, 22.377], [1.412, 8.172, 23.961], [-0.398, 0.105, 20.637], [9.0, 0.565, 14.588], [-0.34, 5.586, 22.859], [4.912, 8.172, 23.962], [-0.34, 0.336, 22.86], [1.411, 6.702, 22.569], [3.161, 9.466, 24.337], [1.411, 2.534, 18.643], [3.202, 0.09, 20.625], [1.393, 9.166, 20.253], [-0.318, 8.03, 20.571], [6.66, 0.336, 22.862], [3.161, 5.587, 22.859], [4.886, 9.157, 20.231], [8.564, 5.603, 16.01], [4.642, 8.653, 16.323], [3.459, 4.468, 13.906], [9.984, 4.447, 14.179], [9.376, 7.733, 15.153], [4.098, 0.089, 12.393], [0.784, -0.226, 15.849], [4.987, 4.976, 16.137], [1.31, 3.986, 16.698], [1.345, 7.752, 18.721], [5.0, 2.523, 18.578], [5.451, 1.614, 15.851], [7.494, 1.652, 12.339], [6.596, 2.792, 20.641], [1.883, 6.477, 13.534], [9.072, 9.006, 13.237], [3.597, 2.151, 8.373], [-0.557, 1.893, 16.776], [1.089, 7.901, 16.416], [6.749, 6.975, 16.867], [8.137, 9.011, 16.698]]}, "run_times": ["melt and quench of 2 cells with the learned potential PET-MAD, 64 runs (165 atoms): 2,137 to 5,387 s each on 4 vCPUs (AMD EPYC, Intel Xeon).", "r²SCAN relaxation, 121 runs (165 atoms): 129 to 1,321 s each on 16 vCPUs (AMD EPYC, Intel Xeon).", "HSE06 single point, 4 runs (165 atoms): 450 to 978 s each on 16 vCPUs (AMD EPYC, Intel Xeon)."]}